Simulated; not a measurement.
{"formula": "Sc2CoAl3", "space_group": "P6_3/mmc", "property": "plasma frequency and Fermi velocity", "method": {"name": "r²SCAN", "program": "The DFT code and BoltzTraP2 26.3.1", "known_error": "In our tests on 28 metals, its plasma frequencies missed the measured ones by 13% in the median and were mostly too high, most of all in the magnets Fe and FeSn, at 1.7 and 2.6 times the measured."}, "notes": ["BoltzTraP2 interpolated the bands from 216 irreducible k-points. The sums over the Fermi surface are at 300 K, without spin–orbit coupling. The plasma frequency is Drude's, unscreened. All electrons are taken to have one mean free path λ, which isn't calculated. Correlations that make electrons heavier are left out.", "These are the figures of the magnetic order that is given, and can change much with that order.", "The remaining notes are on the crystal's structure and ground state.", "r²SCAN can give a metal moments that are too large, or that the real one lacks, and can choose the wrong order."], "structure": {"cell": {"a": 5.268, "c": 8.238}, "sites": [["Sc", "4f", "1/3", "2/3", 0.0564], ["Co", "2a", 0, 0, 0], ["Al", "6h", 0.8358, 0.6716, 0.25]], "relaxed_in": "r²SCAN", "starting_structure": "a calculated one from the Open Quantum Materials Database"}, "values": {"plasma_frequency_eV": 1.85, "rms_fermi_velocity_1e5_m_per_s": 3.34, "resistivity_times_mean_free_path_1e-16_ohm_m2": 51.9, "lowest_plasma_frequency_eV": 1.62, "highest_plasma_frequency_eV": 2.24, "resistivity_times_mean_free_path_along_best_axis_1e-16_ohm_m2": 36.2, "resistivity_times_mean_free_path_along_worst_axis_1e-16_ohm_m2": 66.2, "spin_polarisation_of_current_percent": 3}, "ground_state": {"method": "r²SCAN", "program": "dft", "energy_above_hull_meV_per_atom": 0, "magnetic_order": "ferrimagnetic"}, "notes_on_the_results": {"notes": ["The plasma frequency is 1.62 eV in the ab plane and 2.24 along c, with a root mean square of 1.85.", "The resistivity times λ is 66.2 × 10⁻¹⁶ Ω m² in the ab plane and 36.2 along c, with a harmonic mean of 51.9.", "The mean plasma frequency is 1.33 eV for the majority spin and 1.29 eV for the minority spin, which add in squares. In these sums the two spins have 0.08 and 0.11 states per eV and atom, with root-mean-square velocities of 3.70 and 3.05 × 10⁵ m/s. With one relaxation time, the current's spin polarisation is 3%, in favour of the majority spin."]}, "run_times": {"this_property": ["r²SCAN single point with band energies, 5 runs (12 atoms, 864 k-points, spin-polarised): from 17 s (bands at 48 k-points) to 37 s (bands at 320 k-points) on 16 vCPUs (AMD EPYC), summing to 2.3 min.", "BoltzTraP2, band interpolation and Boltzmann transport, 3 runs (12 atoms, 15 bands): from 4 s (48 irreducible k-points) to 5 s (216 irreducible k-points) on 4 vCPUs (AMD EPYC), summing to 13 s.", "Together these used 38 vCPU-minutes."]}}